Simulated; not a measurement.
{"formula": "SrCr(PO4)2", "space_group": "P-1", "property": "refractive index and optical absorption", "method": {"name": "r²SCAN+U by independent particles, moved to HSE06's gap, without excitons, local fields, phonons or spin–orbit coupling", "program": "dft", "known_error": "We have no test on magnets, and in our tests on 54 other crystals with direct gaps over 1.2 eV, it missed the refractive index measured below the gap by 3% on average."}, "notes": ["HSE06 can hold up moments and open a false gap in a compound that is really a metal, as many with one d electron or a mixed valence are.", "The onsets share the error of HSE06's gap. In our tests on 44 magnetic insulators of 3d metals, HSE06 missed the measured gap, mostly an edge of absorption, by 0.7 eV on average, and was usually too wide.", "Coordinates of k are in the reciprocal axes of the conventional cell.", "The remaining notes are on the crystal's structure and ground state.", "r²SCAN+U can choose the wrong magnetic order, or give one to a crystal that really has none."], "caution": "Some of these results are doubtful; see the notes after them.", "values": {"refractive_index_at_long_wavelengths": 1.94, "electronic_permittivity": 3.75, "refractive_index_at_589_nm": 2.07, "refractive_index_at_589_nm_by_polarisation": {"at 29° from a": 1.82, "at 14° from c": 2.06, "at 34° from b": 2.31}, "birefringence_at_long_wavelengths": 0.271, "birefringence_at_589_nm": 0.492, "abbe_number": null, "onset_of_direct_absorption_at_1_per_μm_eV": 1.83, "onset_above_band_gap_eV": 0.05, "onset_of_direct_absorption_at_10_per_μm_eV": 2.52, "direct_absorption_at_589_nm_per_μm": 5.0, "efficiency_of_an_ideal_solar_cell_0.5_μm_thick_by_direct_absorption_percent": 25.8}, "structure": {"cell": {"a": 5.378, "b": 6.86, "c": 9.006, "alpha": 107.98, "beta": 99.97, "gamma": 99.22}, "sites": [["Sr", "2i", 0.2164, 0.248, 0.4608], ["Cr", "2i", 0.1446, 0.8474, 0.0709], ["P", "2i", 0.1116, 0.5397, 0.2575], ["P", "2i", 0.3663, 0.0423, 0.8073], ["O", "2i", 0.0786, 0.3751, 0.0875], ["O", "2i", 0.1018, 0.5272, 0.6684], ["O", "2i", 0.086, 0.756, 0.2333], ["O", "2i", 0.1419, 0.9764, 0.8861], ["O", "2i", 0.2484, 0.0153, 0.6361], ["O", "2i", 0.3732, 0.5622, 0.3607], ["O", "2i", 0.4159, 0.0886, 0.1914], ["O", "2i", 0.4577, 0.7441, 0.0768]], "relaxed_in": "r²SCAN+U (U = 1 eV on Cr)", "starting_structure": "a calculated one from the Alexandria database"}, "ground_state": {"method": "r²SCAN+U", "program": "dft", "energy_above_hull_meV_per_atom": 113, "magnetic_order": "ferromagnetic", "kind_of_order_is_decided_in_this_method": false}, "notes_on_the_results": {"notes": ["Every transition is moved up by 1.21 eV, which makes the least direct gap 1.79 eV, as in HSE06. That is also its band gap, to within 0.02 eV.", "The transition across r²SCAN+U's least direct gap, at a point near k = (0.03, −0.32, 0.45), is forbidden or nearly so: its Kane energy 2|p|²/m is under 0.01 eV. No transition at that point up to 3.0 eV higher has a mean Kane energy of 1 eV.", "Some polarisation reaches 1 per μm at 1.81 eV, and at 1.99 eV all of them do, a spread of 0.19 eV. The first polarisation lies at 37° from a and the last at 17° from b, 53° apart.", "Up to 9 eV, the mean ε₂, smoothed by 0.1 eV, has peaks of 2.5 at 2.8 eV, 1.6 at 5.0 eV, 2.3 at 6.2 eV and 1.3 at 8.3 eV.", "Light of 589 nm lies above the direct gap, so the index there is the real part of a complex one, which we haven't tested and which can change fast with the wavelength. The mean index doesn't rise from 656 nm to 486, where it is 2.28 and 2.19, so it has no Abbe number.", "Sunlight (AM1.5G) offers 20.2 mA/cm² above the band gap of 1.78 eV, of which a film 500 nm thick on a mirror, with no reflection at its front, absorbs 18.9. With only the radiative loss of a perfect absorber with that gap, a film's efficiency would be 25.8%. That is as uncertain as the absorption near the edge.", "The shift exceeds the gap that it corrects, so the strength of the absorption near the edge is uncertain. Where that absorption is strong, the index is uncertain too, even at long wavelengths. In a magnet one shift for all transitions is crude, and those within an ion's own shell, which colour many such crystals, are missing.", "The remaining notes are on the crystal's structure and ground state.", "Another structure of this formula, one from OQMD in space group C2/m, lies 103 meV per atom below the crystal.", "The magnetic order is undecided, since the lowest states are too close to rank with confidence.", "The gap depends on the order: in r²SCAN+U and on the same k-points, another state, with opposed spins and no net moment, has a gap that is 0.05 eV wider.", "In our tests on oxides of tetravalent or pentavalent Cr, so narrow a gap in r²SCAN with a U was typically a quarter of HSE06's. So it may be several times too narrow, though the only one that we could set against measurement was too wide."]}, "run_times": {"this_property": ["HSE06 single point with band energies (24 atoms, 30 k-points, bands at 7 k-points, spin-polarised): 90 s on 16 vCPUs (Intel Xeon).", "r²SCAN+U single point with independent-particle optics (24 atoms, 144 k-points, 172 bands, k·p interpolation between the k-points, spin-polarised): 3.0 min on 16 vCPUs (Intel Xeon).", "r²SCAN+U single point with independent-particle optics (24 atoms, 144 k-points, 1 k-point for the optics, 51 empty bands, spin-polarised): 99 s on 16 vCPUs (Intel Xeon).", "Together these used 98 vCPU-minutes."]}}